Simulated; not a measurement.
{"formula": "NaAg2SbCl8", "space_group": "P-1", "property": "Mössbauer parameters", "of": {"nucleus": "121Sb"}, "method": {"name": "r²SCAN+rVV10", "program": "dft", "known_error": "In our tests its isomer shifts missed 16 measured ones by 0.5 mm/s on average, and its quadrupole couplings missed 83 measured ones of various elements, three of them Sb's, by 10% in the median."}, "notes": ["The parameters are for atoms at rest. Velocities are for the γ ray of 37.13 keV. The coupling is eQVzz, for the ground level's tabulated quadrupole moment Q of −543 mb (Stone, IAEA, INDC(NDS)-0833, 2021).", "The isomer shift is against InSb, from the density at the nucleus by a straight line that is fitted to the measured shifts of 16 sites. In our tests that line put InSb itself at +0.47 mm/s, and not at zero. How well it ranks similar crystals hasn't been tested.", "Spin–orbit coupling is left out, which can move the gradients at and beside Sb. In our tests it moved some heavy elements' by next to nothing, and Bi's in Bi₂Se₃ by over half.", "Where the asymmetry is near 1, the signs and Vzz's axis say little.", "The remaining notes are on the crystal's structure and ground state.", "r²SCAN+rVV10 puts Cu's and Ag's filled d levels too high, so such a compound's gap is typically 1 to 2 eV too narrow, and can close."], "caution": "The crystal's structure or ground state is in some doubt; see the notes after the results.", "values": {"sites": {"Sb": {"isomer_shift_mm_per_s": 2.65, "quadrupole_coupling_mm_per_s": -1.09, "Vzz_1e21_V_per_m2": 2.49, "asymmetry": 0.93, "Vzz_axis": "towards a neighbouring Cl"}}}, "structure": {"cell": {"a": 6.24, "b": 5.956, "c": 8.112, "alpha": 84.84, "beta": 93.96, "gamma": 88.63}, "sites": [["Na", "1a", 0, 0, 0], ["Ag", "2i", 0.439, 0.5971, 0.7813], ["Sb", "1b", 0, 0, 0.5], ["Cl", "2i", 0.136, 0.2507, 0.2828], ["Cl", "2i", 0.1905, 0.1981, 0.708], ["Cl", "2i", 0.3125, 0.7491, 0.492], ["Cl", "2i", 0.3361, 0.7238, 0.0538]], "relaxed_in": "r²SCAN+rVV10", "starting_structure": "a calculated one from the Alexandria database"}, "ground_state": {"method": "r²SCAN+rVV10", "program": "dft", "energy_above_hull_meV_per_atom": 59, "magnetic_order": "none"}, "notes_on_the_results": {"notes": ["By Löwdin's projections, Sb's valence shell holds 1.36 s and 2.15 p electrons, of which the p orbital along the axis of Vzz holds 0.72 electrons, and the two across it 0.72 each on average. These counts move charge from anions to cations, so they compare only between sites with like neighbours, and to about 0.03 electron. In our tests an imbalance of under 0.2 electron followed the gradient poorly. In a few test crystals an s electron was worth about −19 mm/s of shift, and a p electron +1.", "The remaining notes are on the crystal's structure and ground state.", "The crystal's relaxation moved far from the starting structure."]}, "run_times": {"this_property": ["r²SCAN+rVV10 single point with electric field gradients (12 atoms, 144 k-points): 15 s on 16 vCPUs (Intel Xeon).", "r²SCAN+rVV10 single point (12 atoms, 144 k-points): 21 s on 16 vCPUs (Intel Xeon).", "Together these used 9.6 vCPU-minutes."]}}